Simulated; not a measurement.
{"formula": "ScMnNi", "space_group": "Imma", "property": "optical response and colour of a metal", "method": {"name": "r²SCAN", "program": "dft", "known_error": "In our tests on 21 metals, its reflectance near 633 nm missed the measured one by 4 percentage points in the median, but by 19 to 28 in copper, TiN and AuAl₂, and in an earlier test by 38 in VN."}, "notes": ["The spectrum is that of independent particles, without local fields or spin–orbit coupling. The free electrons' damping isn't calculated, but taken as 0.1 eV. The transitions between bands are smeared by 0.1 eV, and their lifetimes, which would smooth peaks and dips, are left out.", "A reflectance is a flat surface's at normal incidence, and the colour is that of its mirror reflection in daylight. They and ε are means over polarisations. The film is free-standing and has that mean ε, and the sunlight is AM1.5G. The sphere is far smaller than the wavelength, and a value for a range is a mean over photon energy.", "These are the figures of the magnetic order that is given, and can change much with that order. The plasma energy and colour can be far off if the moments are false.", "The lowest plasmon is taken as the first energy at which ε₁ rises through zero with an ε₂ under 2, or under 5 if that zero is sharp. The strongest peak of energy loss can lie far higher. Over 8 eV ε₁ often grazes zero, so the plasmon can be many eV wide, and another zero could have counted. Its energy hasn't been tested against measurement.", "The remaining notes are on the crystal's structure and ground state.", "r²SCAN can give a metal moments that are too large, or that the real one lacks, and can choose the wrong order.", "r²SCAN's large moments on Mn made several metals' volumes over 5% too large in our tests."], "values": {"unscreened_plasma_energy_of_free_electrons_eV": 3.48, "least_unscreened_plasma_energy_over_polarisations_eV": 3.13, "polarisation_of_plasmon_and_onset": "along b", "lowest_plasmon_eV": 13.94, "interband_onset_eV": null, "reflectance_percent": {"450 nm": 50, "550 nm": 54, "633 nm": 59, "650 nm": 60}, "permittivity_at_633_nm": {"ε1": -4.8, "ε2": 20}, "interband_ε2": {"0.5 eV": 35, "0.75 eV": 57, "1 eV": 43, "1.25 eV": 34, "1.5 eV": 30, "2 eV": 19, "3 eV": 14, "5 eV": 6.9}, "plasmonic_quality_−ε1/ε2_at_633_nm": 0.24, "colour_CIELAB": {"L*": 79, "a*": 2, "b*": 4, "C*": 4}, "sunlight_absorbed_by_an_opaque_piece_percent": 41, "daylight_through_a_10_nm_film_percent": 25, "width_of_hyperbolic_range_eV": 0.0, "absorption_of_a_small_sphere_in_water_um2_per_um3": {"400 to 700 nm": 16, "700 to 1350 nm": 4.5}, "mean_interband_ε2_from_800_to_2500_nm": 41}, "structure": {"cell": {"a": 5.188, "b": 5.074, "c": 6.846}, "sites": [["Sc", "4e", 0, 0.25, 0.6303], ["Mn", "4c", 0.25, 0.25, 0.25], ["Ni", "4a", 0, 0, 0]], "relaxed_in": "r²SCAN", "starting_structure": "a calculated one from the Alexandria database"}, "ground_state": {"method": "r²SCAN", "program": "dft", "energy_above_hull_meV_per_atom": 0, "magnetic_order": "ferromagnetic"}, "notes_on_the_results": {"notes": ["The free electrons' plasma energy is 3.48 eV (3.2 along a, 4.1 along b and 3.1 along c). The plasmon is given for light polarised along b, where the crystal conducts best. That polarisation's ε₁ first rises through zero at 0.57 eV, but with an ε₂ of 44 that is too damped to count as a plasmon. The lowest zero that is sharp, or has little loss, is the plasmon at 13.94 eV.", "Up to 8 eV, the mean ε₂ of the transitions between bands has a local peak of 60 at 0.8 eV. For light polarised along b, the ε₂ of the transitions between bands is already over 1 at 0.3 eV, the lowest energy that is looked at, so no onset is given. A clear window, in which it stays under 1 just above the plasmon, is looked for only where the plasmon lies under 5 eV.", "At 633 nm, depending on the polarisation, it reflects 57% along a, 61% along b and 58% along c, a contrast of 4 points.", "The absorption of a small sphere of it in water has no strong, clear peak between 0.5 and 5 eV, but rises to 77 μm² per μm³ by 5 eV. The sphere's plasmon needs ε₁ near −3.5 and a small ε₂.", "From 1.00 eV to 1.41 eV, ε₁ is negative for one polarisation and positive for another, and that is the widest of several such stretches. But to count as hyperbolic it has to be larger in size than ε₂ in both, and no such range is 0.05 eV wide. Within that stretch it comes nearest at 1.18 eV, where ε is 3.4 + 37i along a, −5.4 + 33i along b and 1.8 + 36i along c."]}, "run_times": {"this_property": ["r²SCAN single point with independent-particle optics (6 atoms, 10×10×10 k-mesh, 59 empty bands, k·p interpolation between the k-points, spin-polarised): 28 min on 4 vCPUs (AMD EPYC)."]}}